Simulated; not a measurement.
{"formula": "RbCrSnS4", "space_group": "Pm", "property": "Bader charges", "method": {"name": "r²SCAN+rVV10, with Bader's analysis of the density", "program": "our DFT code", "known_error": "In our tests on over 100 crystals, our DFT code's and VASP's mean charges of an element differed by 0.01 e in the median, and by about 0.3 e at most, in perchlorates, where our DFT code's match a calculation with all the electrons."}, "notes": ["A Bader charge is not an oxidation state: in a salt it's usually smaller, and in an alloy it also counts how the atoms share the space.", "Our own script averages the atoms' charges, and gives any maximum of the density on a bond between two like atoms of a non-metal or metalloid to those atoms.", "The values leave out spin–orbit coupling.", "The remaining notes are on the crystal's structure and ground state.", "Without a U, the gap in r²SCAN+rVV10 of a compound with moments on an open d shell can be several times too narrow.", "r²SCAN+rVV10 can choose the wrong magnetic order, or give one to a crystal that really has none."], "structure": {"cell": {"a": 6.194, "b": 3.654, "c": 8.118, "beta": 105.44}, "sites": [["Rb", "1a", 0, 0, 0], ["Cr", "1a", 0.1372, 0, 0.5061], ["Sn", "1b", 0.6375, 0.5, 0.5032], ["S", "1a", 0.521, 0, 0.6849], ["S", "1a", 0.754, 0, 0.3231], ["S", "1b", 0.0449, 0.5, 0.6749], ["S", "1b", 0.2303, 0.5, 0.3363]], "relaxed_in": "r²SCAN+rVV10", "starting_structure": "a calculated one, made by putting other elements into a structure from the Materials Project or the Crystallography Open Database and relaxing it with the learned potential PET-OMat"}, "values": {"mean_charges_e": {"Rb": 0.84, "Cr": 1.43, "Sn": 1.71, "S": -0.99}, "mean_basin_volumes_Å3": {"Rb": 27.8, "Cr": 9.9, "Sn": 14.2, "S": 28.5}}, "ground_state": {"method": "r²SCAN+rVV10", "program": "our DFT code", "energy_above_hull_meV_per_atom": 0, "magnetic_order": "antiferromagnetic"}, "notes_on_the_results": {"notes": ["The basins leave out 6% of the cell, where the density is under 0.001 electrons per bohr³."]}, "run_times": {"this_property": ["Our DFT code, r²SCAN+rVV10 single point with Bader charges (28 atoms, 60 k-points, spin-polarised): 66 s on 16 vCPUs (Intel Xeon)."]}}